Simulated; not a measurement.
{"reaction": "Ru(CO)4 → Ru(CO)3 + CO", "what": "Loss of CO from tetracarbonylruthenium as a neutral molecule, in the gas", "ligands": {"CO": "carbonyl"}, "about": "Each species is calculated as one uncharged molecule in vacuum, in its lowest form found, whatever its form in a real solid, liquid or vapour. Molecules are chosen to fill series, and some have never been made.", "series": ["Loss of CO from M(CO)4 as a neutral molecule, in the gas", "Loss of L from Ru(CO)3L as a neutral molecule, in the gas", "Loss of CO from Ru(CO)3Z (Z neutral) as a neutral molecule, in the gas", "Loss of CO from Ru(CO)ₙ as a neutral molecule, in the gas"], "method": {"program": "The DFT code, in Gaussian basis sets, with all electrons and scalar relativity (X2C).", "structures": "Shapes, conformers and spins were searched with the learned potential OrbMol-v2. The lowest few of each spin were then relaxed in PBE0-D3(BJ), which also gave the harmonic vibrations. That used x2c-TZVPPall on C and H, and the energies' basis on other atoms.", "energies": "Single points on those structures, each with a search for lower electronic states, in x2c-TZVPPall (quadruple zeta from K on) with added diffuse functions, and with no counterpoise correction. Open shells are unrestricted, and so is a singlet where that lowers it. Each species has the spin that is lowest in ωB97M-V, which is the main method. ωB97M(2) is a double hybrid. Its second-order term can fail badly for a partly filled d shell, above all in the first row.", "CCSD(T)": "On restricted Hartree–Fock orbitals, in x2c-TZVPPall, plus MP2's change on going to x2c-QZVPPall with added diffuse functions. Hf to Hg instead have cc-pwCVTZ-PP and cc-pwCVQZ-PP, with core potentials. The valence is correlated, with any shells just under it, and the rest is frozen. It isn't extrapolated to a complete basis.", "thermal_terms": "An ideal gas at 1 bar, of rigid rotors with PBE0-D3(BJ)'s unscaled harmonic vibrations. The entropy of modes under about 100 cm⁻¹ is damped by Grimme's formula. Only one conformer counts, so entropies and free energies of floppy molecules are rough. All the methods share these terms, and the spin–orbit shift.", "charges_and_bond_orders": "Intrinsic charges and spin populations come from the DFT code's own form of intrinsic atomic orbitals, and bond orders are Wiberg–Mayer indices in similar orbitals.", "spin_orbit_coupling": "Its shift is that of self-consistent two-component PBE0, in a triple-zeta basis with spin–orbit core potentials on heavy atoms. A light degenerate radical has its first-order lowering instead, and a free F, Cl or Br atom has its hydride's shift plus that lowering (an atom's from the DFT code's built-in PBE atom)."}, "check_against_measurements": "On 25 measured binding enthalpies of neutral ligands (mostly CO on transition metals, and amines and ethers on group 13), ωB97M-V is off by a mean of 13 kJ/mol (12%), and misses the marks that were set beforehand. Its changes between like molecules are 52% off, and 23 of the 27 clear ones have the right sign. The other methods' mean errors are PBE0-D3(BJ) 14% (a miss), r²SCAN-D4 17% (a miss), ωB97M(2) 27% (a miss), CCSD(T) 9.9% on 18. CCSD(T)'s leaves out 2 cases with a free Cu atom or opposed spins, withheld by a rule made after this check showed that such values can be far off.", "check_of_the_search": "Of 139 random reactions that were searched again, with 2.5 times the effort and other random starts, 0 of 263 species and 2 of 32 saddles came out over 4 kJ/mol lower. The largest fall in a barrier was 41 kJ/mol (13%). The reaction enthalpies moved by a mean of 0.1 kJ/mol (0.04%). That leaves out 1 whose repeat hadn't ended.", "products_less_reactants": {"enthalpy_at_298_K_kJ_per_mol": {"ωB97M-V": 157.5, "PBE0-D3(BJ)": 178.1, "r²SCAN-D4": 184.9, "ωB97M(2)": 171.1, "CCSD(T)": 162.2}, "agreement": "The 5 values agree on its sign. They span 27 kJ/mol, or 17% of ωB97M-V's.", "its_parts_kJ_per_mol": {"ωB97M-V electronic energy": 163.6, "spin–orbit shift": -0.1, "PBE0-D3(BJ) zero-point energy": -8.0, "heating to 298 K": 2.0}, "PBE0-D3(BJ)_entropy_at_298_K_J_per_mol_K": 154, "ωB97M-V_Gibbs_energy_at_1_bar_kJ_per_mol": {"298 K": 112, "500 K": 79, "700 K": 47}, "D3(BJ)_dispersion's_part_of_PBE0's_value_kJ_per_mol": 7.3}, "the_broken_bond_in_PBE0-D3(BJ)": {"ligand": "CO", "distances_Å": {"Ru–C": 1.939}, "bond_order": 0.83, "relaxed_force_constant_N_per_m": 220, "ligand's_intrinsic_charge_e": -0.02, "ligand's_Bader_charge_e": -0.13, "electronic_energy_to_part_the_unrelaxed_fragments_kJ_per_mol": 207, "their_relaxation_afterwards_kJ_per_mol": {"the rest": -23, "the ligand": -1}}, "ceilings_on_the_rate": {"method": "A rough ceiling, as no path was searched: the equilibrium constant, times the rate at which the two products would rejoin if every collision of hard spheres 5 Å across did so, and at most kT/h. A barrier to rejoining, a change of spin or the need to line up makes the real rate lower, perhaps by powers of ten. It's the forward rate alone, in the high-pressure limit, so a small molecule at a reactor's pressure can be far slower, and a surface far faster. The rates aren't checked against measurements, and an error of 10 kJ/mol changes one 8-fold at 300 °C. The methods share their entropies, whose error can be tenfold too, and isn't in the spread.", "200 °C": {"log10_of_the_rate_per_s": {"ωB97M-V": 0.7, "PBE0-D3(BJ)": -1.6, "r²SCAN-D4": -2.3, "ωB97M(2)": -0.8, "CCSD(T)": 0.2}, "spread_across_methods_in_powers_of_ten": 3.0, "in_ωB97M-V": {"set_by": "the products' parting", "ΔH_kJ_per_mol": 156, "log10_of_the_prefactor_of_exp(−ΔH/RT)_per_s": 17.9}}, "300 °C": {"log10_of_the_rate_per_s": {"ωB97M-V": 3.7, "PBE0-D3(BJ)": 1.9, "r²SCAN-D4": 1.2, "ωB97M(2)": 2.5, "CCSD(T)": 3.3}, "spread_across_methods_in_powers_of_ten": 2.5, "in_ωB97M-V": {"set_by": "the products' parting", "ΔH_kJ_per_mol": 155, "log10_of_the_prefactor_of_exp(−ΔH/RT)_per_s": 17.9}}, "400 °C": {"log10_of_the_rate_per_s": {"ωB97M-V": 5.9, "PBE0-D3(BJ)": 4.3, "r²SCAN-D4": 3.7, "ωB97M(2)": 4.8, "CCSD(T)": 5.5}, "spread_across_methods_in_powers_of_ten": 2.1, "in_ωB97M-V": {"set_by": "the products' parting", "ΔH_kJ_per_mol": 154, "log10_of_the_prefactor_of_exp(−ΔH/RT)_per_s": 17.8}}}, "species": [{"species": "Ru(CO)4", "name": "tetracarbonylruthenium", "formula": "C4O4Ru", "spin": "singlet", "spins_tried": ["singlet", "triplet"], "starts_relaxed": {"by the learned potential": 22, "by DFT, until clearly higher": 2}, "in_PBE0-D3(BJ)": {"bonds_to_the_centre": [{"ligand": "CO", "count": 2, "distances_Å": {"Ru–C": 1.939}, "bond_order": 0.83, "relaxed_force_constant_N_per_m": 220, "ligand's_intrinsic_charge_e": -0.02}, {"ligand": "CO", "count": 2, "distances_Å": {"Ru–C": 1.909}, "bond_order": 0.94, "relaxed_force_constant_N_per_m": 242, "ligand's_intrinsic_charge_e": -0.09}], "angles_degrees": {"C–Ru–C": [92, 141, 168]}, "centre's_charge_e": {"intrinsic": 0.21, "Bader": 0.61}, "dipole_moment_D": 0.98, "highest_filled_level_eV": -6.85, "orbital_gap_eV": 3.72, "zero_point_energy_kJ_per_mol": 86.2, "entropy_at_298_K_J_per_mol_K": 409, "strongest_harmonic_infrared_bands_[cm⁻¹,km/mol]": [[395, 57], [592, 73], [613, 57], [2081, 1860], [2114, 2172]], "atoms_Å": "Ru 0.000 0.000 0.000; C -1.089 0.712 1.438; O -1.777 1.059 2.270; C 1.419 -0.431 1.202; O 2.346 -0.505 1.862; C -0.561 1.379 -1.195; O -0.722 2.298 -1.850; C 0.827 -1.002 -1.440; O 1.247 -1.646 -2.273"}}, {"species": "Ru(CO)3", "name": "tricarbonylruthenium", "formula": "C3O3Ru", "spin": "singlet", "spins_tried": ["singlet", "triplet"], "electronic_energies_of_other_low_spins_over_this_one_kJ_per_mol": {"triplet": {"ωB97M-V": 30.9, "PBE0-D3(BJ)": 32.8, "r²SCAN-D4": 33.7, "ωB97M(2)": 52.9}}, "starts_relaxed": {"by the learned potential": 22, "by DFT, until clearly higher": 11}, "in_PBE0-D3(BJ)": {"bonds_to_the_centre": [{"ligand": "CO", "count": 2, "distances_Å": {"Ru–C": 1.918}, "bond_order": 0.94, "relaxed_force_constant_N_per_m": 229, "ligand's_intrinsic_charge_e": -0.09}, {"ligand": "CO", "count": 1, "distances_Å": {"Ru–C": 1.799}, "bond_order": 1.38, "relaxed_force_constant_N_per_m": 426, "ligand's_intrinsic_charge_e": 0.01}], "angles_degrees": {"C–Ru–C": [88, 147]}, "centre's_charge_e": {"intrinsic": 0.17, "Bader": 0.53}, "dipole_moment_D": 2.65, "highest_filled_level_eV": -6.51, "orbital_gap_eV": 3.43, "zero_point_energy_kJ_per_mol": 64.8, "entropy_at_298_K_J_per_mol_K": 365, "strongest_harmonic_infrared_bands_[cm⁻¹,km/mol]": [[410, 68], [611, 17], [625, 27], [2071, 2763], [2164, 154]], "atoms_Å": "Ru 0.000 0.000 0.000; C -0.843 -0.932 -1.448; O -1.187 -1.608 -2.300; C 1.559 0.213 1.095; O 2.551 0.173 1.658; C -0.520 -1.333 1.091; O -0.866 -2.169 1.794"}}, {"species": "CO", "name": "carbon monoxide", "formula": "CO", "smiles": "[C-]#[O+]", "spin": "singlet"}], "run_times": ["search over shapes, conformers and spins, with the learned potential OrbMol-v2, 3 runs (2 to 9 atoms): 11 to 61 s each on 4 vCPUs (AMD EPYC, Intel Xeon).", "PBE0-D3(BJ) relaxations and vibrations, in the DFT code, 3 runs (2 to 9 atoms): 6 to 2,906 s each on 4 vCPUs (AMD EPYC).", "single points in four functionals, with PBE0's charges and bond orders, in the DFT code, 5 runs (2 to 9 atoms): 9 to 379 s each on 4 vCPUs (AMD EPYC, Intel Xeon).", "PBE0-D3(BJ) relaxation along soft imaginary modes, and vibrations, in the DFT code (9 atoms): 1,158 s on 4 vCPUs (Intel Xeon).", "PBE0 single points without and with spin–orbit coupling, in the DFT code, 3 runs (2 to 9 atoms): 3 to 28 s each on 4 vCPUs (AMD EPYC, Intel Xeon).", "CCSD(T) in a triple-zeta basis, and MP2 in a quadruple-zeta one, in the DFT code, 2 runs (7 to 9 atoms): 45 to 117 s each on 16 vCPUs (AMD EPYC).", "CCSD(T) in a triple-zeta basis, and MP2 in a quadruple-zeta one, in the DFT code (2 atoms): 3 s on 4 vCPUs (AMD EPYC).", "PBE0-D3(BJ) single points of the two unrelaxed fragments, in the DFT code (7 atoms): 43 s on 4 vCPUs (Intel Xeon)."]}